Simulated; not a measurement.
{"formula": "Mn2VS6", "space_group": "C2/m", "property": "lattice thermal conductivity", "of": {"temperature_K": 300}, "method": {"name": "the phonons' Boltzmann equation with three-phonon, four-phonon and isotope scattering but none by electrons or spins, and wave-like tunnelling between branches, on forces from r²SCAN+rVV10", "program": "The DFT code, phono3py 4.13 and FourPhonon 1.3, with our own scripts for the force constants", "known_error": "In our test on six metals, against the lattice's part in published calculations that have the electrons' scattering, three came within 15% and three were about 2 to 4 times too high, and four carbides and nitrides that we checked for their high values were 4 to 9 times too high."}, "notes": ["The crystal is taken as perfectly ordered, and any mixing of its elements on one kind of site, as in a solid solution, would usually lower the conductivity, and greatly if their masses differ widely.", "The conductivity is a mean over directions, for the perfect lattice as it is at 0 K, whether or not that survives to this temperature.", "The force constants were fitted to the forces in 72 randomly displaced supercells, without the long-range forces of Born charges, which need a gap.", "Across weak bonds the value is the least sure: in three layered crystals, other random supercells moved it by 11 to 24%, and the ratio of the best direction to the worst by up to 37%.", "The forces are those of the antiferromagnetic state that was calculated, at 0 K. Heat that the spins carry is left out, and so is their scattering of phonons. That scattering would lower the lattice's part, above all where the spins are disordered.", "The strongest bonds set the cubic forces' share, which says little of a loosely held atom.", "The carriers' medians are weighted by the heat that each mode carries, and that of the free path needn't be the product of the other two. These medians follow whichever modes still carry the heat, so more scattering can raise them.", "The carriers' speed along a direction is only its part that way, and the figures that name no direction are of the mean.", "Branches are counted from the lowest at each wavevector.", "The phonons' mesh has 1,026 wavevectors, and a listed mode's share of the heat is that of all its equivalent wavevectors together. The modes nearest Γ also stand for the longer waves that the mesh misses, so their shares, and those of the lowest frequencies, depend on the mesh. The four-phonon rates are sampled at random, so the lifetime and share of a mode that is scattered mostly that way can be far off.", "Tunnelling between branches is in the conductivity, and is left out of the shares of the heat and of the medians.", "An element's sites are numbered in the order in which the structure lists them.", "The heat capacity and the diffusivity too are the vibrations' alone.", "The supercells' electrons are smeared by 0.2 eV, which weakens any anomaly that comes from the Fermi surface.", "Wavevectors q are in the reciprocal axes of the conventional cell.", "The remaining notes are on the crystal's structure and ground state.", "Without a U, r²SCAN+rVV10 can turn an insulating sulfide or selenide with moments into a metal, as r²SCAN did GaV₄S₈ in our tests, though most such metals had no gap in HSE06 either.", "r²SCAN+rVV10 can give a metal moments that are too large, or that the real one lacks, and can choose the wrong order."], "caution": "Some of these results are doubtful; see the notes after them.", "values": {"conductivity_W_per_m_K": 4.4, "conductivity_by_axis_W_per_m_K": {"a": 3.8, "b": 5.2, "c": 2.7}, "principal_conductivities_W_per_m_K": [1.5, 5.2, 6.6], "isotopically_pure_conductivity_W_per_m_K": 4.4, "conductivity_in_100_nm_grains_W_per_m_K": 2.8, "conductivity_by_axis_within_one_100_nm_grain_W_per_m_K": {"a": 1.9, "b": 4.2, "c": 1.5}, "frequency_below_which_heat_is_carried_in_100_nm_grains_cm-1": {"50%": 62, "90%": 169}, "percent_of_heat_by_the_lowest_three_branches_in_100_nm_grains": 64, "lattice_thermal_diffusivity_mm2_per_s": 2.2, "isochoric_heat_capacity_MJ_per_m3_K": 2.01, "heat_carriers": {"median_free_path_nm": 51, "median_speed_km_per_s": 2.9, "median_lifetime_ps": 17, "percent_of_heat_capacity_that_carries_half_the_heat": 0.66}, "heat_carriers_along_the_best_direction": {"median_speed_km_per_s": 3.2, "median_lifetime_ps": 29, "percent_of_heat_capacity_that_carries_half_the_heat": 0.15}, "heat_carriers_along_the_worst_direction": {"median_speed_km_per_s": 2.0, "median_lifetime_ps": 38, "percent_of_heat_capacity_that_carries_half_the_heat": 0.11}, "frequency_below_which_heat_is_carried_cm-1": {"50%": 38, "90%": 144}, "percent_of_heat_by_frequency_cm-1": {"0 to 20": 14, "20 to 40": 38, "40 to 60": 14, "60 to 80": 7, "80 to 100": 6, "100 to 120": 6, "120 to 140": 5, "140 to 160": 4, "160 to 180": 2, "180 to 200": 2, "over 200": 4}, "percent_of_heat_by_branch": {"1": 24, "2": 29, "3": 24, "4": 5, "5": 4, "6": 4, "7 to 27": 10}, "modes_that_carry_the_most_heat": [{"branch": 3, "at": "q = (0, 0, 1/9)", "equivalent_wavevectors": 2, "frequency_cm-1": 24, "speed_km_per_s": 5.1, "lifetime_ps": 96, "percent_of_heat": 4.8}, {"branch": 2, "at": "q = (1/3, 0, −1/9)", "equivalent_wavevectors": 2, "frequency_cm-1": 16, "speed_km_per_s": 3.7, "lifetime_ps": 100, "percent_of_heat": 3.6}, {"branch": 3, "at": "q = (1/3, 0, 0)", "equivalent_wavevectors": 2, "frequency_cm-1": 36, "speed_km_per_s": 5.1, "lifetime_ps": 48, "percent_of_heat": 3.2}, {"branch": 2, "at": "q = (0, 0, 1/9)", "equivalent_wavevectors": 2, "frequency_cm-1": 16, "speed_km_per_s": 3.4, "lifetime_ps": 110, "percent_of_heat": 2.5}, {"branch": 2, "at": "q = (1/3, 0, 0)", "equivalent_wavevectors": 2, "frequency_cm-1": 25, "speed_km_per_s": 3.4, "lifetime_ps": 72, "percent_of_heat": 2.2}, {"branch": 3, "at": "q = (1/3, 1/19, −1/9)", "equivalent_wavevectors": 4, "frequency_cm-1": 36, "speed_km_per_s": 4.6, "lifetime_ps": 19, "percent_of_heat": 1.6}, {"branch": 3, "at": "q = (1/3, 0, −1/9)", "equivalent_wavevectors": 2, "frequency_cm-1": 26, "speed_km_per_s": 3.0, "lifetime_ps": 70, "percent_of_heat": 1.6}, {"branch": 1, "at": "q = (1/3, 0, −1/9)", "equivalent_wavevectors": 2, "frequency_cm-1": 14, "speed_km_per_s": 2.7, "lifetime_ps": 89, "percent_of_heat": 1.6}], "heat_capacity_weighted_anharmonic_linewidth_percent_of_frequency": 6.1, "that_linewidth_without_four_phonon_scattering_percent": 4.0, "cubic_forces_at_classical_thermal_displacements_percent_of_harmonic": 18, "four_phonon_percent_of_heat_carrying_phonons_scattering": 22, "tunnelling_percent_of_conductivity": 5}, "structure": {"cell": {"a": 15.061, "b": 3.283, "c": 6.98, "beta": 108.53}, "sites": [["Mn", "4i", 0.3358, 0, 0.6735], ["V", "2a", 0, 0, 0], ["S", "4i", 0.1663, 0, 0.0937], ["S", "4i", 0.1721, 0, 0.567], ["S", "4i", 0.4976, 0, 0.7542]], "relaxed_in": "r²SCAN+rVV10", "starting_structure": "a calculated one from the Alexandria database"}, "ground_state": {"method": "r²SCAN+rVV10", "program": "dft", "energy_above_hull_meV_per_atom": 35, "magnetic_order": "antiferromagnetic", "kind_of_order_is_decided_in_this_method": false}, "notes_on_the_results": {"notes": ["Its phonons live so long that scattering by electrons, which is left out, may well dominate. So the conductivity may be several times too high, and fall too fast with temperature.", "The direction of the lowest principal value lies 30° from c.", "In r²SCAN+rVV10 the crystal has no gap, or one of under 0.1 eV. Heat that electrons carry, which is most of a good metal's, is left out, and so is their scattering of phonons. In our test, InAs, InSb and black phosphorus, whose calculated gaps are under 0.1 eV, came within 13% of their measured conductivities. Cu, TiC and θ-TaN came within 15% of the lattice's part in published calculations that have that scattering, but W was 4 times as high. Al was about 2 to 3.5 times as high as published even without it. TiN, HfN, TaC and NbC, which were checked for their high values, were 4 to 9 times as high as published lattice parts.", "The conductivity would be 40% higher without four-phonon scattering, and 2% lower in the relaxation-time approximation.", "Our own correction for the longest sound waves, which phono3py's mesh samples poorly, gives 14% of the conductivity.", "The grains' walls are taken to scatter every phonon. The conductivity in grains includes 0.24 W/(m K) of tunnelling, which was calculated again with the walls' scattering added to the modes' widths. The values by axis within one grain include tunnelling.", "Tunnelling isn't calculated again for the mean values without four-phonon scattering and with one isotope of each element, but is held at 0.24 W/(m K).", "By the fitted force constants, the lowest optical mode at Γ is 94 cm⁻¹, moving the atoms mostly along b, with 67% of its kinetic energy on V, 18% on S and 15% on Mn; and the lowest mode of the waves that double the cell, at q = (1, 0, 1/2), is 25 cm⁻¹, with 54% of its kinetic energy on S (19% on S1 and 18% on S2), 32% on Mn and 14% on V. Under 40 cm⁻¹ the fit can be off by tens of cm⁻¹, and can hide a weak instability. A mode can be low because its atoms are heavy, so these shares needn't show which atom is held most loosely.", "At 300 K its phonons are strongly damped. Heat then also shifts their frequencies, which is left out, and can change the value by a third or more.", "A separate calculation of its harmonic spectrum, by frozen waves, found no imaginary mode at its own wavevectors.", "The remaining notes are on the crystal's structure and ground state.", "The magnetic order is undecided, since the lowest states are too close to rank with confidence."]}, "run_times": {"this_property": ["Drawing of randomly displaced supercells: 2 s on 4 vCPUs (AMD EPYC).", "r²SCAN+rVV10 single point, 82 runs (spin-polarised): from 46 s (54 atoms, 16 k-points) to 5.1 min (90 atoms, 3×3×3 k-mesh) on 16 vCPUs (AMD EPYC), summing to 2.7 h.", "phono3py and FourPhonon, phonon Boltzmann transport with three-phonon scattering and randomly sampled four-phonon processes, after a fit of force constants to given forces (9 atoms, 1,026 three-phonon q-points): 5.1 min on 16 vCPUs (AMD EPYC).", "Together these used 45 vCPU-hours."]}}